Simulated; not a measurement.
{"formula": "PbMn2O6", "space_group": "P-31m", "property": "magnetic ground state among collinear orders", "method": {"name": "r²SCAN+U (U = 1.7 eV on Mn)", "program": "dft", "known_error": "On oxides and halides with a U in our tests, it told rightly whether a magnet has a net moment or is an antiferromagnet in 158 of 184, missed measured ordered moments by 0.3 μB on average, and gave an order to 10 of 11 that really have none. Its competing phases and elements may have used any of our builds. Put on one zero, their energies agreed within 0.13 meV per atom in nine of ten, but about one magnetic run in fifty ended in another state."}, "notes": ["The moments are spins alone, and a site's is that within a sphere whose radius is about 0.4 of its atom's shortest bond.", "The values with spin–orbit coupling rest on a further run, with no atom moved and the spins started along c. All the others leave it out.", "In our tests on oxides, the gap in r²SCAN with a U missed measured ones by 0.5 eV on average, and was about as often too wide as too narrow."], "caution": "Some of these results are doubtful; see the notes after them.", "values": {"magnetic_order": "antiferromagnetic", "kind_of_order_is_decided_in_this_method": true, "net_moment_μB_per_formula_unit": 0.0, "site_moments_μB": {"Mn": [2.55, -2.55]}, "with_spin_orbit": {"sizes_of_spin_moments_μB": {"Mn": 2.55}}, "without_it_on_the_same_k_points": {"sizes_of_spin_moments_μB": {"Mn": 2.55}}, "list_of_orders": [{"order": "the ground state's order (spins opposed in 1/3 of the Mn–Mn pairs at 2.85 Å, none at 4.58 Å and all at 5.70 Å)", "energy_meV_per_magnetic_atom": -0.6}, {"order": "spins opposed in none of the Mn–Mn pairs at 2.85 Å, all at 4.58 Å and none at 5.70 Å", "energy_meV_per_magnetic_atom": 0.0}, {"order": "parallel spins", "energy_meV_per_magnetic_atom": 0}, {"order": "spins opposed in 1/3 of the Mn–Mn pairs at 2.85 Å, all at 4.58 Å and all at 5.70 Å", "energy_meV_per_magnetic_atom": 0.7}, {"order": "spins opposed in all of the Mn–Mn pairs at 2.85 Å, all at 4.58 Å and all at 5.70 Å", "energy_meV_per_magnetic_atom": 26}]}, "structure": {"cell": {"a": 4.934, "c": 4.577}, "sites": [["Pb", "1a", 0, 0, 0], ["Mn", "2d", "1/3", "2/3", 0.5], ["O", "6k", 0.3653, 0, 0.2737]], "relaxed_in": "r²SCAN+U (U = 1.7 eV on Mn)", "starting_structure": "a calculated one, made by putting other elements into a structure from the Materials Project or the Crystallography Open Database and relaxing it with the learned potential PET-OMat"}, "ground_state": {"method": "r²SCAN+U", "program": "dft", "energy_above_hull_meV_per_atom": 0}, "notes_on_the_results": {"notes": ["By their coarse meshes of k-points, the list's energies can be several meV off.", "Spins are opposed in 1/3 of the Mn–Mn pairs at 2.85 Å. The spins form (100) layers 1.4 to 2.8 Å apart, two up and two down.", "This is the lowest state found from ten collinear starts. The list's distances and energies, per Mn, are from rougher runs with fewer k-points, on the structure relaxed from parallel spins. With the two compared states relaxed and with the full k-points, this state lies 1.2 meV per Mn below parallel spins. The list leaves out further states, from +3.0 up."]}}